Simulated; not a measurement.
{"formula": "Cd2ZnS3", "space_group": "Imm2", "property": "point defect", "of": {"defect": "Ni on Zn's site"}, "method": {"name": "r²SCAN supercell at one k-point, searched from several starting structures in PBEsol, corrected for its size, and set against HSE06's band edges", "program": "VASP 6.6.1, with our DFT code for the band edges and the permittivity, and pydefect 0.10.1 for the correction", "known_error": "Twenty-nine levels of Ti to Cu, nearly all in tetrahedral semiconductors, were 0.2 eV from measured ones on average, but both in gaps of over 3.5 eV were 0.8 too high; formation energies were 0.5 eV off for Schottky and Frenkel pairs, nearly all in halides, and a like calculation of neutral oxygen vacancies was 0.8 eV off."}, "notes": ["Charges from +2 to −2 were calculated, in a supercell of 48 atoms whose images lie 9.9 Å apart. There, at one mean-value k-point, away from Γ, VASP relaxed 23 defect structures with PBEsol, and then, with r²SCAN, the best at each charge that the defect held. A relaxation stops, often at its first step in the second functional, once it is predicted to gain under 4 meV more in the first or 8 meV in the second, and that gain is counted. One that runs out of steps may have up to 50 meV left. The size correction (after Kumagai and Oba) uses a static permittivity of 8.9 to 9.2 by axis.", "Where Ni has a partly filled d or f shell, its levels are less sure, since r²SCAN misplaces such a shell.", "The remaining notes are on the crystal's structure and ground state.", "The gap in r²SCAN is typically 20 to 30% too narrow, by our tests."], "caution": "Some of these results are doubtful; see the notes after them.", "values": {"host_band_gap_eV": 2.37, "stable_charges": [1, 0, -1], "transition_levels": [{"charges": "+1/0", "above_valence_band_eV": 0.31, "below_conduction_band_eV": 2.06}, {"charges": "0/-1", "above_valence_band_eV": 2.21, "below_conduction_band_eV": 0.16}], "formation_energy_with_fermi_level_at_valence_band_top_eV": {"+1": 0.12, "0": 0.43, "-1": 2.64}, "formation_energy_with_fermi_level_in_mid_gap_eV": 0.43, "growth_for_these_energies": {"favours_the_defect": "most", "chemical_potentials_from_elements_at_0_K_eV": {"Ni": -0.21, "Zn": -1.21}, "in_equilibrium_with": ["the phases into which the crystal would decompose, in its place", "solid ZnS from the Materials Project", "solid NiS"]}, "unpaired_electrons": {"+1": 3, "0": 2, "-1": 1}, "capture_of_a_carrier": {"charge_before": 1, "captures": "electron", "zero_phonon_line_eV": 2.06, "relaxation_energy_eV": 0.32, "mean_phonon_energy_meV": 31, "huang_rhys_factor": 10.2, "classical_barrier_to_nonradiative_capture_eV": 2.4, "emission_peak_if_radiative_eV": 1.74, "emission_width_at_300_K_eV": 0.32}}, "structure": {"cell": {"a": 4.013, "b": 12.119, "c": 5.743}, "sites": [["Cd", "4d", 0, 0.3368, 0], ["Zn", "2a", 0, 0, 0.0013], ["S", "2b", 0, 0.5, 0.7219], ["S", "4d", 0, 0.1578, 0.7689]], "relaxed_in": "r²SCAN", "starting_structure": "a calculated one from the Alexandria database"}, "ground_state": {"method": "r²SCAN", "program": "our DFT code", "energy_above_hull_meV_per_atom": 12, "magnetic_order": "none"}, "notes_on_the_results": {"notes": ["Aligned by the mean electrostatic potential, HSE06's valence-band top lies 0.40 eV below r²SCAN's, and its conduction-band bottom 0.20 eV above r²SCAN's, whose gap is 1.76 eV with the supercell's settings. Unless it is said below, a deep level stays put while those edges move, so its depth changes by that edge's shift.", "At a charge of 0, with two unpaired electrons and 82% of the atoms' spin on one Ni, it has 4 S at 2.30 Å, where Zn had 4 S at 2.33 to 2.37 Å. At a charge of −1, with one unpaired electron and 89% of the atoms' spin on one Ni, it has 4 S at 2.28 Å, where Zn had 4 S at 2.33 to 2.37 Å. At a charge of +1, with three unpaired electrons and 63% of the atoms' spin on one Ni, it has 4 S at 2.23 to 2.27 Å, where Zn had 4 S at 2.33 to 2.37 Å.", "These energies put the crystal 12 meV per atom above its competing phases of other formulas, which is within the functional's error, so it is taken as level with them, which narrows the chemical potentials' range or fixes them.", "At a charge of +1 the defect can capture an electron from the conduction-band bottom, which frees 2.06 eV. The atoms then move, by 2.4 amu^½ Å in mass-weighted distance, and give 0.32 eV to phonons, so the emission peaks at 1.74 eV. Of that relaxation, 0.12 eV is the correction for the cell's size, mostly for the ions' polarisation beyond it. The motion and its forces are only those within the cell. By the forces that set off that motion, the phonons' mean energy is 31 meV, and so the Huang–Rhys factor is 10. That makes the band 0.23 eV wide at half its height in the cold, and 0.32 eV at 300 K. The two states' parabolas cross 2.4 eV up, which is the classical barrier to capture without light. Any error in HSE06's gap passes into these energies. Stiff modes rule the phonons' mean energy, so the Huang–Rhys factor is a lower bound. This isn't the light of a transition within Ni's own d or f shells, which wasn't calculated. In our tests in GaN, this method's emission peaks were 0.15 to 0.9 eV too low.", "With the Fermi level at the valence-band top, the formation energy is 6.10 eV at a charge of −2. By these runs that charge is never stable, and in a larger cell the defect may not keep it.", "The level (+1/0) lies inside r²SCAN's own valence band, and would leave the gap if it moved with that edge to HSE06's. The level (0/−1) lies inside r²SCAN's own conduction band, and would leave the gap if it moved with that edge to HSE06's. An electron that might trap itself beside it wasn't sought. Only the nearest neighbours are listed, so longer bonds may be left out."]}, "run_times": {"this_property": ["Our DFT code, r²SCAN single point (6 atoms, 64 k-points): 4 s on 4 vCPUs (Intel Xeon 6975P-C).", "Our DFT code, HSE06 single point (6 atoms, 72 k-points): 13 s on 16 vCPUs (AMD EPYC).", "Our DFT code, r²SCAN single point with band energies (6 atoms, 135 k-points, bands at 4 k-points): 7 s on 4 vCPUs (Intel Xeon 6975P-C).", "Our DFT code, r²SCAN DFPT Γ-point phonons, permittivity and Born charges with their ground state (6 atoms, 120 k-points, 540-point k-mesh for the density and further k-points of its own for the field's response): 2.2 min on 4 vCPUs (Intel Xeon 6975P-C).", "pydefect, finite-size charge corrections, 23 runs: 1 to 3 s each on 4 vCPUs, summing to 51 s.", "Its runs, timed or not, include those on the perfect crystal, and any on an element, but not those behind its hull of competing phases."]}}